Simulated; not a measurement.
{"formula": "TiNiGa", "space_group": "P6_3/mmc", "property": "optical response and colour of a metal", "method": {"name": "r²SCAN", "program": "dft", "known_error": "In our tests on 21 metals, its reflectance near 633 nm missed the measured one by 4 percentage points in the median, but by 19 to 28 in copper, TiN and AuAl₂, and in an earlier test by 38 in VN."}, "notes": ["The spectrum is that of independent particles, without local fields or spin–orbit coupling. The free electrons' damping isn't calculated, but taken as 0.1 eV. The transitions between bands are smeared by 0.1 eV, and their lifetimes, which would smooth peaks and dips, are left out.", "A reflectance is a flat surface's at normal incidence, and the colour is that of its mirror reflection in daylight. They and ε are means over polarisations. The film is free-standing and has that mean ε, and the sunlight is AM1.5G. The sphere is far smaller than the wavelength, and a value for a range is a mean over photon energy.", "These are the figures of the magnetic order that is given, and can change much with that order. The plasma energy and colour can be far off if the moments are false. Its magnetic order, with its orbitals, has less symmetry than the structure, and so adds to any difference between polarisations. Domains, or warmth, would average that part out.", "The lowest plasmon is taken as the first energy at which ε₁ rises through zero with an ε₂ under 2, or under 5 if that zero is sharp. The strongest peak of energy loss can lie far higher. Over 8 eV ε₁ often grazes zero, so the plasmon can be many eV wide, and another zero could have counted. Its energy hasn't been tested against measurement.", "The remaining notes are on the crystal's structure and ground state.", "r²SCAN can give a metal moments that are too large, or that the real one lacks, and can choose the wrong order."], "caution": "The crystal's structure or ground state is in some doubt; see the notes after the results.", "structure": {"cell": {"a": 4.167, "c": 5.419}, "sites": [["Ti", "2a", 0, 0, 0], ["Ni", "2c", "1/3", "2/3", 0.25], ["Ga", "2d", "1/3", "2/3", 0.75]], "relaxed_in": "r²SCAN", "starting_structure": "a calculated one from the Alexandria database"}, "values": {"unscreened_plasma_energy_of_free_electrons_eV": 3.4, "least_unscreened_plasma_energy_over_polarisations_eV": 3.21, "polarisation_of_plasmon_and_onset": "along c", "lowest_plasmon_eV": 16.99, "interband_onset_eV": null, "reflectance_percent": {"450 nm": 53, "550 nm": 54, "633 nm": 54, "650 nm": 55}, "permittivity_at_633_nm": {"ε1": 0.13, "ε2": 18}, "interband_ε2": {"0.5 eV": 45, "0.75 eV": 29, "1 eV": 34, "1.25 eV": 27, "1.5 eV": 25, "2 eV": 17, "3 eV": 13, "5 eV": 8.9}, "colour_CIELAB": {"L*": 78, "a*": 0, "b*": 2, "C*": 2}, "sunlight_absorbed_by_an_opaque_piece_percent": 44, "daylight_through_a_10_nm_film_percent": 25, "width_of_hyperbolic_range_eV": 0.0, "absorption_of_a_small_sphere_in_water_um2_per_um3": {"400 to 700 nm": 14, "700 to 1350 nm": 4.4}, "mean_interband_ε2_from_800_to_2500_nm": 30}, "ground_state": {"method": "r²SCAN", "program": "dft", "energy_above_hull_meV_per_atom": 29, "magnetic_order": "antiferromagnetic"}, "notes_on_the_results": {"notes": ["The free electrons' plasma energy is 3.40 eV (3.2 across c and 3.8 along c). The plasmon is given for light polarised along c, where the crystal conducts best. That polarisation's ε₁ first rises through zero at 3.62 eV, but with an ε₂ of 9.1 that is too damped to count as a plasmon. The lowest zero that is sharp, or has little loss, is the plasmon at 16.99 eV.", "Up to 8 eV, the mean ε₂ of the transitions between bands has a local peak of 16 at 4.4 eV. For light polarised along c, the ε₂ of the transitions between bands is already over 1 at 0.3 eV, the lowest energy that is looked at, so no onset is given. A clear window, in which it stays under 1 just above the plasmon, is looked for only where the plasmon lies under 5 eV.", "At 633 nm, by axis, ε is 6.9 + 18i across c and −13 + 19i along c. Depending on the polarisation, it reflects 47% across c and 69% along c, a contrast of 22 points.", "Between 0.5 and 5 eV, a small sphere of it in water absorbs with its most prominent peak at 3.68 eV, where its cross-section for each volume is 34 μm² per μm³ and ε is 0.61 + 8.6i for the polarisation that absorbs most. By 5 eV that cross-section has risen further, to 58. The sphere's plasmon needs ε₁ near −3.5 and a small ε₂.", "From 0.68 eV to 3.38 eV, ε₁ is negative for one polarisation and positive for another, and that is the widest of several such stretches. But to count as hyperbolic it has to be larger in size than ε₂ in both, and no such range is 0.05 eV wide. Within that stretch it comes nearest at 1.06 eV, where ε is 16 + 25i across c and −35 + 54i along c.", "The remaining notes are on the crystal's structure and ground state.", "The crystal lies 29 meV per atom above another structure of this formula, a measured one (COD 1522447) in space group P-62m.", "In its magnetic order, a distortion shifts atoms by up to 0.02 Å, which is averaged out in the structure that is given."]}, "run_times": {"this_property": ["r²SCAN single point with independent-particle optics (12 atoms, 720 k-points, 178 bands, k·p interpolation between the k-points, spin-polarised): 88 s on 16 vCPUs (AMD EPYC)."]}}